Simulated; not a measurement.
{"formula": "BaSrGe3", "space_group": "Cmcm", "property": "relaxed structure and formation energy", "method": {"name": "r²SCAN", "program": "dft", "known_error": "On alloys and other crystals with few anions or none in our tests, it missed measured formation enthalpies by 0.05 eV per atom and volumes by 1.5% on average. Its competing phases and elements may have used any of our builds. Put on one zero, their energies agreed within 0.13 meV per atom in nine of ten, but about one magnetic run in fifty ended in another state."}, "notes": ["A learned potential took the relaxation's first steps, and DFT finished it. No distortion of lower symmetry was looked for, except any that an order of spins or orbitals brings, so the crystal may be unstable against one.", "The hull is built from a list of measured and predicted phases of these elements, in the same method. Most of those were relaxed by a learned potential and then loosely by DFT, which in a few left the potential's cell as it was.", "The states at the Fermi level are averaged over about 0.1 eV.", "A label such as Ge1 counts that element's sites, in the structure's order.", "The formation energy is relative to bcc Ba, fcc Sr (ferromagnetic in r²SCAN, unlike the real metal; the moments lower that metal by about 8 meV per Sr atom) and diamond Ge.", "Our list of phases has no other structure of this formula, so none was compared."], "structure": {"cell": {"a": 4.909, "b": 27.798, "c": 4.208}, "sites": [["Ba", "4c", 0, 0.0745, 0.25], ["Sr", "4c", 0, 0.7976, 0.25], ["Ge", "4c", 0, 0.3757, 0.25], ["Ge", "4c", 0, 0.4747, 0.25], ["Ge", "4c", 0, 0.6791, 0.25]], "relaxed_in": "r²SCAN", "before_relaxation": {"source": "a calculated one from the Alexandria database", "space_group": "Cmcm", "cell": {"a": 4.912, "b": 27.715, "c": 4.29}, "sites": [["Ba", "4c", 0, 0.0743, 0.25], ["Sr", "4c", 0, 0.7976, 0.25], ["Ge", "4c", 0, 0.3766, 0.25], ["Ge", "4c", 0, 0.4746, 0.25], ["Ge", "4c", 0, 0.6786, 0.25]]}}, "values": {"formation_energy_eV_per_atom": -0.614, "energy_above_hull_meV_per_atom": 53, "cohesive_energy_eV_per_atom": 3.71, "band_gap_eV": 0.0, "states_at_fermi_level_per_eV_per_atom": 0.56, "unenhanced_sommerfeld_coefficient_mJ_per_K2_per_mol_of_atoms": 1.31, "density_g_per_cm3": 5.12, "volume_Å3_per_atom": 28.71, "magnetic_order": "none", "dimensions_of_bonding": 3, "is_polar": false, "nearest_neighbours_Å": {"Ge–Ge": 2.53, "Sr–Ge": 3.28, "Ba–Ge": 3.51}, "neighbours": {"Ba": "12 Ge at 3.51 to 3.81 Å, 2 Sr at 4.13 Å and 2 Ba at 4.21 Å", "Sr": "7 Ge (2 at 3.28, 1 at 3.29 and 4 at 3.30 Å) and 2 Ba at 4.13 Å", "Ge1": "3 Ge (2 at 2.60 and 1 at 2.75 Å), 2 Sr at 3.28 Å and 4 Ba at 3.52 Å", "Ge2": "3 Ge (2 at 2.53 and 1 at 2.75 Å) and 6 Ba (4 at 3.51 and 2 at 3.70 Å)", "Ge3": "2 Ge at 2.60 Å (108° apart), 5 Sr (1 at 3.29 and 4 at 3.30 Å) and 2 Ba at 3.81 Å"}, "lowest_mixture_of_other_formulas": [{"formula": "BaGe2", "space_group": "Pnma", "share_of_atoms": 0.6, "formation_energy_eV_per_atom": -0.631, "structure_is_from": "the Materials Project"}, {"formula": "SrGe", "space_group": "Cmcm", "share_of_atoms": 0.4, "formation_energy_eV_per_atom": -0.721, "structure_is_from": "the Materials Project"}], "energy_above_that_mixture_meV_per_atom": 53}, "notes_on_the_results": {"notes": ["The relaxed crystal is itself among the listed phases, one from Alexandria.", "No lower state came from starting with parallel or opposed spins."]}, "run_times": {"relaxation_and_ground_state": ["The learned potential PET-MAD, first guess at the structure, which DFT may not use (10 atoms): 23 s on 4 vCPUs (AMD EPYC).", "r²SCAN single point, 10 runs (10 atoms): from 13 s (30 k-points, spin-polarised) to 32 s (320 k-points) on 4 vCPUs (AMD EPYC), summing to 3.4 min.", "r²SCAN relaxation, 2 runs (10 atoms): 16 s (140 k-points, 7 steps) and 21 s (320 k-points, 6 steps) on 16 vCPUs (AMD EPYC).", "r²SCAN single point with band energies (10 atoms, 168 k-points, bands at 166 k-points): 19 s on 16 vCPUs (AMD EPYC).", "Together these used 30 vCPU-minutes."]}}